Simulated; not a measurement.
{"formula": "NbVWRu", "space_group": "F-43m", "property": "Bader charges", "method": {"name": "r²SCAN, with Bader's analysis of the density", "program": "our DFT code", "known_error": "In our tests on over 100 crystals, our DFT code's and VASP's mean charges of an element differed by 0.01 e in the median, and by about 0.3 e at most, in perchlorates, where our DFT code's match a calculation with all the electrons."}, "notes": ["A Bader charge is not an oxidation state: in a salt it's usually smaller, and in an alloy it also counts how the atoms share the space.", "Our own script averages the atoms' charges, and gives any maximum of the density on a bond between two like atoms of a non-metal or metalloid to those atoms.", "Electrons between the atoms, as in an electride, count as an atom's unless the density has a maximum there.", "The values leave out spin–orbit coupling."], "structure": {"cell": {"a": 6.227}, "sites": [["Nb", "4a", 0, 0, 0], ["V", "4b", 0.5, 0.5, 0.5], ["W", "4c", 0.25, 0.25, 0.25], ["Ru", "4d", 0.75, 0.75, 0.75]], "relaxed_in": "r²SCAN", "starting_structure": "a calculated one from the Alexandria database"}, "values": {"mean_charges_e": {"Nb": 0.95, "V": 0.97, "W": -0.7, "Ru": -1.22}, "mean_basin_volumes_Å3": {"Nb": 13.1, "V": 10.1, "W": 18.7, "Ru": 18.4}}, "ground_state": {"method": "r²SCAN", "program": "our DFT code", "energy_above_hull_meV_per_atom": 74, "magnetic_order": "none"}, "notes_on_the_results": {"notes": ["The remaining notes are on the crystal's structure and ground state.", "Spin–orbit coupling takes the ground state's density of states at the Fermi level from 0.38 to 0.29 per eV per atom."]}, "run_times": {"this_property": ["Our DFT code, r²SCAN single point with Bader charges (4 atoms, 15×15×15 k-mesh): 28 s on 4 vCPUs (Intel Xeon)."]}}